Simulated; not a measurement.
{"film": "amorphous In–Ga–Zn oxide (In:Ga:Zn = 4:2:3)", "defect": "an oxygen vacancy", "method": "Plane-wave PAW DFT in VASP 6.6.1, with the potentials In_d, Ga_d_GW, Zn, O and H, at 450 eV, in a periodic amorphous cell of about 72 metal atoms, made self-consistent at the one k-point (¼, ¼, ¼). Each run begins with a rough one in PBEsol, which in a charged cell gives a BRMIX warning, as it starts from neutral atoms. Every run is a single point at a structure that r²SCAN relaxed in our DFT code, in a cell that a learned potential had quenched. A defect's structure is a minimum from a search about one site. It needn't be the lowest there, nor its charge the stable one. The cell has one defect for about 100 O, and a uniform background cancels any charge. Its O are matched to the perfect film's by the least movement, which also names any vacant site, and a distance from the defect is from the nearest of that site and its H. r²SCAN and LAK are meta-GGAs, and HSE06 is a screened hybrid. A quadrupole coupling, as NMR sees it, is C_Q = eQV_zz/h, where V_zz is the largest principal value in size of the electric field gradient at the nucleus, with the atoms at rest and no spin. η is that tensor's asymmetry, from 0 to 1, and near 1 the sign of C_Q means little. Q is 2.85783 for ²H, −25.58 for ¹⁷O, 772 for ¹¹⁵In, 107 for ⁷¹Ga and 122 for ⁶⁷Zn, in mb (Pyykkö, Mol. Phys. 116, 1328, 2018), the last good to 8%. The cores are frozen, so their polarisation is left out. The atoms described are any H, any hydroxyl's O, the nearest metal to any H on metal and, where electrons are trapped, the nearby metal or pair of metals whose spheres gain most s electrons in r²SCAN. Beside an H, those must also match the metals that hold the electrons in our DFT code. If that leaves no O or no metal, the most changed one is added, which is that within 4 Å whose 1s level the defect moves most, up or down. In, Ga and Zn count as bonded to O within 2.65, 2.35 and 2.5 Å, and to H within 2.45, 2.2 and 2.25, and H to O within 1.3.", "film's_making": "The film is modelled by 6 cubic, periodic and stoichiometric cells of 168 atoms, with no surface and no hydrogen of their own. A learned potential cooled each from a melt, at 10 K/ps from 1,900 to 700 K, at no pressure. 2 more of this film's cells were dropped for beginning to crystallise. r²SCAN relaxed the cells to zero pressure, though a cube keeps a shear stress of about 1 GPa, and aged them: it put a vacancy (neutral, and +2) or a proton at each O, or a hydride beside each metal atom, relaxed, undid that and relaxed again, and kept any form that was over 0.04 eV lower with no O–O or metal–metal bond. A wider search can still find lower ones. A sputtered or ALD film isn't made so, and its structure may differ.", "known_errors": "Against PySCF's r²SCAN with all electrons in 11 small molecules, the gradients at In, Ga and Zn were on average 10 to 12% too small with the usual potentials, and 2 to 4% with semicore ones, which free the next s and p shells. With either they were about 4% too small at O, and 3% too large at H. In four cells of amorphous InGaZnO₄, semicore potentials raised In's by 10%, Ga's by 9% and Zn's by 4%. No value here is corrected for that. In five defects' cells with the usual potentials, a cutoff of 600 eV or four k-points moved an element's in r²SCAN by under 1% on average. No larger cell was tried, and no second code has repeated a film.", "lab_check": "Against seven measured couplings of Zn, Ga and O in crystalline oxides and hydroxides, r²SCAN's median miss was 20%, which misses our bar of 15%, LAK's 20% and HSE06's 18%. r²SCAN's were 20 to 26% too small at three Ga, 43% at the one Zn, and up to 17% too large at three O. With semicore potentials, which we tried afterwards, its median miss was 18%. We found none at In or H, or in a film.", "series": "Quadrupole couplings: oxygen vacancies in amorphous In–Ga–Zn oxide (In:Ga:Zn = 4:2:3)", "cell": {"name": "cell 3, site 123", "atoms_with_no_defect": "In32 Ga16 Zn24 O96", "side_Å": 13.0, "film's_density_g/cm³": 6.04}, "charge": "+2", "metals_about_the_vacant_site_in_the_perfect_film": "In2GaZn", "atoms_within_4_Å_of_the_defect_or_described_below,_by_their_numbers_in_this_cell,_xyz_in_Å": "the vacant site: 0.00 0.00 0.00; Ga 32: 0.19 1.50 1.48; O 82: 1.84 1.01 0.99; O 145: -1.24 1.95 0.35; O 86: 1.20 -2.05 -0.29; In 5: -1.41 1.24 -1.55; In 1: 2.46 -0.27 -0.50; Zn 49: 0.31 -2.29 1.38; O 75: -1.35 -0.64 -2.37; O 110: -0.42 0.44 2.83; O 128: 1.61 -0.31 -2.50; In 22: 0.33 -2.01 -2.24; O 136: -0.01 2.24 -2.67; O 154: -3.17 -0.23 1.56; O 90: -1.39 -2.70 2.00; O 72: 1.56 -1.82 2.80; O 124: -0.02 3.13 2.37; Ga 39: 0.88 -0.50 3.83", "nuclei": [{"nucleus": "¹⁷O of atom 82", "is": "the most changed O within 4 Å", "neighbours_(and_how_many_O_each_metal_has)": "Ga at 1.79 Å (4 O), Zn at 2.03 Å (4 O), In at 2.06 Å (5 O)", "from_the_defect_Å": 2.32, "in_the_perfect_film": "Ga at 1.88 Å (5 O), Zn at 1.93 Å (4 O), In at 2.11 Å (6 O)", "moved_from_there_Å": 0.33, "in_the_perfect_film_in_r²SCAN": {"C_Q_MHz": 4.07, "η": 0.96}, "C_Q_MHz": {"r²SCAN": 5.85, "LAK": 5.49, "HSE06": 6.05}, "η": {"r²SCAN": 0.69, "LAK": 0.68, "HSE06": 0.72}}, {"nucleus": "⁶⁷Zn of atom 49", "is": "the most changed metal within 4 Å", "neighbours": "O at 1.85, 1.90 and 1.95 Å; nearest metal Zn at 3.03 Å", "from_the_defect_Å": 2.69, "in_the_perfect_film": "O at 1.89, 1.94, 2.03 and 2.12 Å; nearest metal Zn at 2.99 Å", "moved_from_there_Å": 0.58, "in_the_perfect_film_in_r²SCAN": {"C_Q_MHz": -26.8, "η": 0.78}, "C_Q_MHz": {"r²SCAN": 54.3, "LAK": 55.2, "HSE06": 55.0}, "η": {"r²SCAN": 0.36, "LAK": 0.35, "HSE06": 0.4}}], "other_atoms_within_4_Å": {"columns": "the atom (and its neighbours), its distance from the defect in Å, C_Q in MHz in the perfect film in r²SCAN, the same here in r²SCAN, LAK and HSE06, and η here in r²SCAN", "rows": ["Ga 32 (4 O, was 5 O) 2.11 14.2 18.2 18.2 18.9 0.74", "O 145 (In2Ga, was In3Ga) 2.34 2.18 3.58 3.37 3.73 0.62", "O 86 (In2Zn2) 2.40 -1.60 -1.94 -1.79 -2.00 0.37", "In 5 (4 O, was 5 O) 2.43 191 -173 -170 -184 0.80", "In 1 (5 O, was 6 O) 2.52 -160 -133 -131 -140 0.85", "O 75 (In3, was In4) 2.80 3.20 4.88 4.53 5.13 0.49", "O 110 (InGa2Zn) 2.89 -1.51 -1.82 -1.68 -1.96 0.69", "O 128 (In3, was In4) 2.99 -2.49 -3.47 -3.26 -3.68 0.87", "In 22 (5 O) 3.03 -200 -288 -286 -307 0.24", "O 136 (In3) 3.48 5.40 5.59 5.17 5.87 0.38", "O 154 (In2Zn) 3.54 5.54 5.59 5.08 5.87 0.38", "O 90 (InZn2) 3.63 5.48 5.53 5.24 5.71 0.17", "O 72 (GaZn2) 3.68 4.73 4.83 4.55 4.97 0.39", "O 124 (InGaZn2) 3.93 1.45 1.34 1.27 1.47 0.36", "Ga 39 (4 O) 3.96 -15.4 15.4 15.5 16.3 0.89"]}, "run_times": ["r²SCAN ground state, with core levels and field gradients, in VASP, 2 runs (167 to 168 atoms): 660 to 706 s each on 16 vCPUs (AMD EPYC).", "LAK ground state, with core levels and field gradients, in VASP (167 atoms): 812 s on 16 vCPUs (AMD EPYC).", "HSE06 ground state, with core levels and field gradients, in VASP (167 atoms): 2,165 s on 16 vCPUs (Intel Xeon)."]}